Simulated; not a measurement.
{"formula": "SrNbRuAs2", "space_group": "I-4m2", "property": "orbital make-up of the electronic states", "method": {"name": "r²SCAN, with Löwdin's projections of the states", "program": "our DFT code", "known_error": "In our tests on 61 crystals, our DFT code and VASP agreed within 0.05 eV on a centre and 1 point on a share nine times in ten, but another choice of orbitals often changes a share by 10 to 60% of itself, and typically moves a centre by 0.1 eV, or by 0.3 for an early metal's d and 0.7 for a metal's p."}, "notes": ["Our DFT code projects the states on free atoms' orbitals, made orthogonal by Löwdin's method, and our own script averages over energy, so counts and shares are approximate.", "A shell's centre is the mean energy of the middle 80% of its filled states, over all its element's atoms, and its marks are the means around their 10% and 90% points. Its count includes its share of the bonds, so a formally empty shell has one too.", "Energies are from the Fermi level, and states are counted down to −12 eV, or −17 for Nb 4d, As 4s and As 4p. A shell may have gaps between its marks, so its centre is a mean and needn't be a level. Weight in a distant band can pull a mark far out, and the centre too.", "Densities of states are of both spins, and are converged to about 5%, except beside narrow peaks and in dips. Those at the Fermi level are averaged over about 0.1 eV, so beside a steep edge they take in its tail.", "The rest of the states lies in shells that aren't named, such as most elements' outer s, or in no orbital, as between the atoms. Most metals' empty p shells aren't projected on, so their neighbours' counts and shares take in part of that weight.", "The empty d shell of Sr is projected on for the shares, and not for the counts.", "The d shell of Sr is wide enough to take in part of the neighbours' states, so its weight at the Fermi level can be too high."], "structure": {"cell": {"a": 3.981, "c": 13.396}, "sites": [["Sr", "2a", 0, 0, 0], ["Nb", "2c", 0, 0.5, 0.25], ["Ru", "2d", 0, 0.5, 0.75], ["As", "4e", 0, 0, 0.3705]], "relaxed_in": "r²SCAN", "starting_structure": "a calculated one from the Alexandria database"}, "values": {"filled_shells": {"Nb 4d": {"electrons_per_atom": 4.3, "centre_eV": -2.98, "lower_mark_eV": -6.8, "upper_mark_eV": -0.7}, "Ru 4d": {"electrons_per_atom": 7.4, "centre_eV": -2.59, "lower_mark_eV": -4.9, "upper_mark_eV": -0.6}, "As 4s": {"electrons_per_atom": 1.6, "centre_eV": -11.78, "lower_mark_eV": -12.2, "upper_mark_eV": -7.7}, "As 4p": {"electrons_per_atom": 3.9, "centre_eV": -3.89, "lower_mark_eV": -5.4, "upper_mark_eV": -1.7}}, "states_at_the_fermi_level_per_eV_per_atom": 0.45, "mean_states_per_eV_per_atom_in_ranges_from_the_fermi_level": {"−1.5 to 0 eV": 0.48, "−0.3 to 0 eV": 0.41, "0 to 0.3 eV": 0.43, "0 to 1.5 eV": 0.75}, "shares_at_the_fermi_level_percent": {"Ru 4d": 45, "Nb 4d": 32, "As 4p": 13, "Sr 4d": 5, "As 4s": 1, "the rest": 4}, "states_at_the_fermi_level_per_eV_per_atom_of_its_element": {"Sr 4d": 0.1, "Nb 4d": 0.72, "Ru 4d": 1.01, "As 4s": 0.015, "As 4p": 0.14}}, "ground_state": {"method": "r²SCAN", "program": "our DFT code", "energy_above_hull_meV_per_atom": 108, "magnetic_order": "none"}, "notes_on_the_results": {"notes": ["Within 1.5 eV of the Fermi level the density of states, per eV and atom and averaged over about 0.1 eV, is highest (1.54) at +0.60 eV. It stays above half of that from +0.43 to +0.88 eV. Within 1.5 eV of the Fermi level it is lowest (0.35) at +0.30 eV."]}, "run_times": {"this_property": ["Our DFT code, r²SCAN single point with density of states, 2 runs (5 atoms, 9×9×9 k-mesh, 17×17×17 k-mesh for the density of states): 39 to 42 s each on 16 vCPUs (Intel Xeon).", "Of these, the runs added for the analysis of the shells (methods run: r²SCAN) used 11 vCPU-minutes.", "Of these, the runs added for the analysis of the Fermi level (methods run: r²SCAN) used 10 vCPU-minutes.", "A calculation may also rest on runs that weren't added for it."]}}